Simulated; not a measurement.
{"formula": "VFeRuGe", "space_group": "F-43m", "property": "Bader charges", "method": {"name": "r²SCAN, with Bader's analysis of the density", "program": "our DFT code", "known_error": "In our tests on over 100 crystals, our DFT code's and VASP's mean charges of an element differed by 0.01 e in the median, and by about 0.3 e at most, in perchlorates, where our DFT code's match a calculation with all the electrons."}, "notes": ["A Bader charge is not an oxidation state: in a salt it's usually smaller, and in an alloy it also counts how the atoms share the space.", "Our own script averages the atoms' charges, and gives any maximum of the density on a bond between two like atoms of a non-metal or metalloid to those atoms.", "Electrons between the atoms, as in an electride, count as an atom's unless the density has a maximum there.", "The remaining notes are on the crystal's structure and ground state.", "r²SCAN puts the magnetic metals Cr, Fe and Co too low in energy beside many of their compounds, so one that has been made can seem unstable, most of all where that element is among its competing phases.", "r²SCAN can give a metal moments that are too large, or that the real one lacks, and can choose the wrong order."], "caution": "The crystal's structure or ground state is in some doubt; see the notes after the results.", "values": {"mean_charges_e": {"V": 1.05, "Fe": 0.01, "Ru": -0.9, "Ge": -0.16}, "mean_basin_volumes_Å3": {"V": 9.5, "Fe": 11.5, "Ru": 16.6, "Ge": 13.8}}, "structure": {"cell": {"a": 5.903}, "sites": [["V", "4a", 0, 0, 0], ["Fe", "4c", 0.25, 0.25, 0.25], ["Ru", "4d", 0.75, 0.75, 0.75], ["Ge", "4b", 0.5, 0.5, 0.5]], "relaxed_in": "r²SCAN", "starting_structure": "a calculated one from the Open Quantum Materials Database"}, "ground_state": {"method": "r²SCAN", "program": "our DFT code", "energy_above_hull_meV_per_atom": 70, "magnetic_order": "antiferromagnetic"}, "notes_on_the_results": {"notes": ["The remaining notes are on the crystal's structure and ground state.", "In its magnetic order, a distortion strains the crystal by up to 3.0%, which is averaged out in the structure that is given."]}, "run_times": {"this_property": ["Our DFT code, r²SCAN single point with Bader charges (8 atoms, 864 k-points, spin-polarised): 2.5 min on 4 vCPUs (AMD EPYC)."]}}